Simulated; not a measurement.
{"formula": "BaGe2O5", "space_group": "Cmce", "property": "quasiparticle band gap", "method": {"name": "G₀W₀ from r²SCAN, without phonons or spin–orbit coupling, but for the values that name the coupling", "program": "dft", "known_error": "In our tests on 25 oxides such as SnO₂, CaO and LaAlO₃, G₀W₀ from r²SCAN missed 12 measured band gaps by 0.4 eV on average, either way, and lay 0.3 above 13 edges of absorption."}, "notes": ["For the gap with spin–orbit coupling, each band edge is moved as the coupling moves it in r²SCAN.", "Excitons absorb light below this gap: by some tens of meV in a covalent semiconductor, by up to several tenths of an eV in an oxide, and by 1 to 4 eV where molecular ions or separate groups, such as NO₂⁻ or VO₄³⁻, hold them.", "The DFT code gives the quasiparticle levels, and our own scripts extrapolate them in plane waves and k-points and interpolate them onto a denser mesh of k-points.", "Coordinates of k are in the reciprocal axes of the conventional cell.", "The remaining notes are on the crystal's structure and ground state.", "The measured crystal that matches it was made under high pressure, and may be only metastable at normal pressure."], "caution": "Some of these results are doubtful; see the notes after them.", "values": {"band_gap_eV": 4.64, "gap_type": "direct, or nearly so", "valence_top_at": "Γ", "conduction_bottom_at": "Γ", "least_direct_gap_eV": 4.64, "numerical_error_eV": 0.07, "quasiparticle_weight_at_valence_top": 0.78, "quasiparticle_weight_at_conduction_bottom": 0.84, "gap_between_the_same_states_in_r²SCAN_eV": 2.77, "gap_between_the_same_states_with_bare_exchange_eV": 12.6, "band_gap_with_spin_orbit_eV": 4.64, "least_direct_gap_with_spin_orbit_eV": 4.64}, "structure": {"cell": {"a": 5.546, "b": 9.874, "c": 14.359}, "sites": [["Ba", "8f", 0, 0.1629, 0.0806], ["Ge", "8f", 0, -0.0041, 0.359], ["Ge", "8f", 0, 0.1721, 0.8176], ["O", "8e", 0.25, 0.2536, 0.25], ["O", "8f", 0, -0.0055, 0.2386], ["O", "8f", 0, 0.1676, 0.3989], ["O", "16g", 0.2437, 0.0903, 0.9063]], "relaxed_in": "r²SCAN", "starting_structure": "a measured one from the Crystallography Open Database"}, "ground_state": {"method": "r²SCAN", "program": "dft", "energy_above_hull_meV_per_atom": 29, "band_gap_eV": 2.77, "magnetic_order": "none"}, "notes_on_the_results": {"notes": ["Other k-points, in another valley or along a flat band, lie so near an edge in energy that whether the gap is direct is too close to tell. Taken at face value, the valence band is 0.04 eV lower at a point near k = (0, 0.33, 0.33) than at Γ.", "On 16 k-points, with the screening and the empty bands cut off at 100 eV, G₀W₀'s gap is an unconverged 4.32 eV. Extrapolating the mesh, from 9 and 16 points, changes that by −0.01 eV. Extrapolating the basis, by runs with harder PAW files and cutoffs of up to 260 eV on a coarser mesh, and by a remainder that is fitted to higher cutoffs in small cells, changes it by +0.32 eV. The numerical error is about ±0.07 eV, mostly from the basis.", "Spin–orbit coupling changes r²SCAN's gap by under 0.02 eV."]}, "run_times": {"this_property": ["G₀W₀@r²SCAN quasiparticle energies with their ground state, 3 runs (32 atoms): from 23 s (9 k-points, 1,029 bands, 100 eV screening cutoff) to 55 s (3 k-points, 2,028 bands, 165 eV screening cutoff) on 16 vCPUs (AMD EPYC), summing to 2.2 min.", "G₀W₀@r²SCAN quasiparticle energies with their ground state, 2 runs (32 atoms, 3 k-points): 28 s (1,029 bands, 100 eV screening cutoff) and 82 s (1,097 bands, 105 eV screening cutoff) on 4 vCPUs (AMD EPYC).", "G₀W₀@r²SCAN quasiparticle energies with their ground state (32 atoms, 3 k-points, 3,879 bands, 260 eV screening cutoff): 90 s on 60 vCPUs (AMD EPYC).", "r²SCAN single point with band energies (32 atoms, 32 k-points, bands at 7 k-points): 27 s on 4 vCPUs (AMD EPYC).", "r²SCAN+SOC single point with band energies (32 atoms, 32 k-points, with a search for the band edges over many further k-points): 37 s on 16 vCPUs (AMD EPYC).", "Together these used 2.4 vCPU-hours."]}}